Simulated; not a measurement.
{"formula": "Ce2Pd2Cd", "space_group": "P4/mbm", "property": "a calculation that gave no result", "of": {"calculation": "a slab", "settings": {"faces": 3, "most_electrons": 2100, "hybrid_electrons": 1200, "states": true, "thickness": 12, "hybrid": false}, "face": "(1 0 0)", "cut": "1 of 2"}, "method": {"name": "a slab, for the crystal as relaxed in r²SCAN", "program": "dft"}, "notes": ["The remaining notes are on the crystal's structure and ground state.", "r²SCAN leaves the 4f electron of trivalent Ce at the Fermi level, which can make an insulator a metal. A partly filled 4f shell has several states in r²SCAN, and a calculation can end in one that is up to 0.1 eV per atom above the lowest.", "r²SCAN can give a metal moments that are too large, or that the real one lacks, and can choose the wrong order."], "caution": "Some of these results are doubtful; see the notes after them.", "structure": {"cell": {"a": 7.815, "c": 3.902}, "sites": [["Ce", "4g", 0.1749, 0.6749, 0], ["Pd", "4h", 0.3713, 0.8713, 0.5], ["Cd", "2b", 0, 0, 0.5]], "relaxed_in": "r²SCAN", "starting_structure": "a calculated one from the Materials Project"}, "ground_state": {"method": "r²SCAN", "program": "dft", "energy_above_hull_meV_per_atom": 0, "magnetic_order": "antiferromagnetic", "kind_of_order_is_decided_in_this_method": false}, "notes_on_the_results": {"notes": ["Those differ slightly, which adds to the error of any difference between the runs, and can by itself fail a check.", "The slab of (1 0 0) gave no values. The electrons did not reach self-consistency.", "The remaining notes are on the crystal's structure and ground state.", "The magnetic order is undecided, since the lowest states are too close to rank with confidence.", "A distortion to a lower symmetry strains the crystal by up to 0.3%, which is averaged out in the structure that is given."]}, "run_times": {"this_calculation": ["The learned potential PET-OMat, first guess at the structure, which DFT may not use (20 atoms): 10 s on 4 vCPUs (Intel Xeon).", "The learned potential PET-OMat, screening and relaxations of candidate slabs, 4 runs (at most 96 atoms): from 71 s (1 face) to 6.6 min (9 faces) on 16 vCPUs (AMD EPYC), summing to 10 min.", "r²SCAN relaxation in a fixed cell, with its SCF unconverged, 10 runs (40 atoms, spin-polarised, cell with vacuum): from 46 min (25 k-points) to 1.8 h (20 k-points) on 16 vCPUs, summing to 12 h.", "r²SCAN relaxation in a fixed cell, with its SCF unconverged (40 atoms, 25 k-points, spin-polarised, cell with vacuum): 87 min on 32 vCPUs (Intel Xeon).", "r²SCAN relaxation in a fixed cell, out of memory, 4 runs (40 atoms, spin-polarised, cell with vacuum): from 2 s to 3 s (both of those: 20 k-points) on 32 vCPUs, summing to 10 s.", "r²SCAN relaxation in a fixed cell (40 atoms, 20 k-points, spin-polarised, cell with vacuum, 11 steps): 34 min on 16 vCPUs (AMD EPYC).", "r²SCAN single point (40 atoms, 35 k-points, spin-polarised, cell with vacuum): 17 min on 16 vCPUs (AMD EPYC).", "r²SCAN single point, with its SCF unconverged (20 atoms, 420 k-points, spin-polarised): 1.8 h on 16 vCPUs (Intel Xeon).", "r²SCAN single point (20 atoms, 420 k-points, spin-polarised): 73 min on 32 vCPUs (Intel Xeon).", "Together these used 325 vCPU-hours."]}}